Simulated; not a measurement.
{"formula": "Ba2YReO6", "space_group": "Fm-3m", "property": "band gap", "method": {"name": "HSE06, without phonons or spin–orbit coupling", "program": "dft", "known_error": "In our one test on a magnet of a 4d or 5d metal HSE06's gap was about 2 eV wider than the measured one, and in 44 magnetic insulators of 3d metals it missed by 0.7 eV on average."}, "notes": ["The least direct gap is taken within one spin.", "HSE06's band edges were sought on its k-mesh, at points where the ground state's bands lie at or near their edges, and where its own levels pointed to a narrower gap. So a place that symmetry doesn't fix is usually taken from those bands, and is only rough.", "HSE06 with spin–orbit coupling isn't set up here for magnets.", "Spin–orbit coupling, which is left out, may change this gap.", "Coordinates of k are in the reciprocal axes of the conventional cell.", "The remaining notes are on the crystal's structure and ground state.", "Without a U, r²SCAN can turn an insulating oxide or halide with moments into a metal.", "The magnetic orders were compared without spin–orbit coupling, which is strong on Re, and can change which is lowest.", "r²SCAN can give a metal moments that are too large, or that the real one lacks, and can choose the wrong order."], "caution": "Some of these results are doubtful; see the notes after them.", "values": {"band_gap_eV": 0.4, "gap_type": "indirect", "valence_top_at": "X", "conduction_bottom_at": "Γ", "least_direct_gap_eV": 1.32, "least_direct_gap_at": "near k = (0.6, 0.2, 0.2)", "band_gap_with_spin_orbit_eV": null}, "structure": {"cell": {"a": 8.384}, "sites": [["Ba", "8c", 0.25, 0.25, 0.25], ["Y", "4a", 0, 0, 0], ["Re", "4b", 0.5, 0.5, 0.5], ["O", "24e", 0.2655, 0, 0]], "relaxed_in": "r²SCAN", "starting_structure": "a calculated one from the Materials Project"}, "ground_state": {"method": "r²SCAN", "program": "dft", "energy_above_hull_meV_per_atom": 0, "band_gap_eV": 0.0, "band_gap_with_spin_orbit_eV": 0.0, "magnetic_order": "ferromagnetic", "kind_of_order_is_decided_in_this_method": false}, "notes_on_the_results": {"notes": ["Both edges belong to the majority spin.", "HSE06's state is the lower of two that were found with the d or f orbitals filled differently, by 23 meV per atom.", "HSE06 can hold up moments and open a false gap in a compound of a 4d or 5d metal that is really a metal, as many ruthenates and molybdates are.", "The remaining notes are on the crystal's structure and ground state.", "The magnetic order is undecided, since the lowest states are too close to rank with confidence.", "The Re ions lie on a symmetry axis and, by a rough count from the net moment, may have their d level partly filled. Uniform strains that split it led to no clearly lower state, but no run started from a Jahn–Teller distortion that alternates from ion to ion. So r²SCAN could have missed a gap that needs such a distortion, or an order of the orbitals or charges."]}, "run_times": {"this_property": ["HSE06 single point with band energies, with its SCF unconverged (10 atoms, 5×5×5 k-mesh, bands at 5 k-points, spin-polarised): 29 s on 16 vCPUs (AMD EPYC).", "HSE06 single point with band energies, 2 runs (10 atoms, 5×5×5 k-mesh, bands at 5 k-points, spin-polarised): 2.0 to 2.3 min each on 16 vCPUs (AMD EPYC).", "PBEsol+U single point, 2 runs (10 atoms, 16 k-points, spin-polarised): 3 to 4 s each on 4 vCPUs (AMD EPYC).", "PBEsol+U search for the lowest filling of the orbitals (10 atoms, 16 k-points, spin-polarised, light settings): 24 s on 4 vCPUs (AMD EPYC).", "PBEsol+U single point, 2 runs (10 atoms, 16 k-points, spin-polarised): 5 to 6 s each on 4 vCPUs (AMD EPYC).", "Together these used 80 vCPU-minutes."]}}